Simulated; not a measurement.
{"formula": "AuF3", "space_group": "R-3c", "property": "Mössbauer parameters", "of": {"nucleus": "197Au"}, "method": {"name": "r²SCAN", "program": "dft", "known_error": "Those of linear gold(I) were 11 to 38% too small, and those of square-planar gold(III) up to 1.9 mm/s off, most of all where the measured one is near zero. These runs use the DFT code's usual PAW data, as the ground state did."}, "notes": ["The hyperfine field rests on the calculated magnetic order, leaves out its orbital and dipolar parts, which can be as large, and isn't given as a value. It has hardly been tested at this nucleus, and may be several times off.", "Spin–orbit coupling is left out, which can move the gradients at and beside Au. In our tests it moved some heavy elements' by next to nothing, and Bi's in Bi₂Se₃ by over half.", "The gradients are those of the magnetic state, whose order, uneven filling of the orbitals or slight distortion can give a site a gradient or an asymmetry that the structure's symmetry forbids.", "The line was fitted to shifts from −1.47 to +2.45 mm/s, so one outside that range may be further off.", "The remaining notes are on the crystal's structure and ground state.", "r²SCAN can choose the wrong magnetic order, or give one to a crystal that really has none."], "caution": "The crystal's structure or ground state is in some doubt; see the notes after the results.", "structure": {"cell": {"a": 5.75, "c": 14.425}, "sites": [["Au", "6b", 0, 0, 0], ["F", "18e", 0.4402, 0, 0.25]], "relaxed_in": "r²SCAN", "starting_structure": "a calculated one from the Alexandria database"}, "values": {"sites": {"Au": {"isomer_shift_mm_per_s": null, "quadrupole_splitting_mm_per_s": -0.09, "Vzz_1e21_V_per_m2": -0.87, "asymmetry": 0, "Vzz_axis": "along c", "contact_hyperfine_field_T": null}}}, "ground_state": {"method": "r²SCAN", "program": "dft", "energy_above_hull_meV_per_atom": 115, "magnetic_order": "antiferromagnetic"}, "notes_on_the_results": {"notes": ["The parameters are for atoms at rest. Velocities are for the γ ray of 77.3 keV. The splitting has the sign of eQVzz, for the ground level's tabulated quadrupole moment Q of +547 mb (Stone, IAEA, INDC(NDS)-0833, 2021).", "At Au the isomer shift comes out as −4.84 mm/s.", "At Au the calculation gives a contact hyperfine field of size 141.9 T.", "By Löwdin's projections in the DFT code, Au's d orbitals hold 8.81 electrons, and dxy + dx²−y² − (dxz + dyz)/2 − dz² is 0.00, with z along the axis of Vzz. These counts move charge from anions to cations, so they compare only between sites with like neighbours, and to about 0.03 electron. A positive imbalance makes Vzz more positive, but uneven p orbitals, which aren't counted, often outweigh it.", "The isomer shift is against a source in Pt, from the density at the nucleus by a straight line that is fitted to the measured shifts of 12 sites. It misses those by nearly a fifth of their range, so the shift isn't given as a value.", "The remaining notes are on the crystal's structure and ground state.", "The crystal lies 115 meV per atom above another structure of this formula, one from the Materials Project in space group P6_122.", "Without a U, the gap in r²SCAN of a compound with moments on an open d shell can be several times too narrow."]}, "run_times": {"this_property": ["r²SCAN single point with electric field gradients (8 atoms, 7×7×7 k-mesh, spin-polarised): 49 s on 4 vCPUs (Intel Xeon).", "r²SCAN single point (8 atoms, 7×7×7 k-mesh, spin-polarised): 27 s on 4 vCPUs (AMD EPYC).", "Together these used 5.1 vCPU-minutes."]}}